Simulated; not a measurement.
{"formula": "Sr3Ge2P4", "space_group": "P2_1/c", "property": "Bader charges", "method": {"name": "r²SCAN+rVV10, with Bader's analysis of the density", "program": "our DFT code", "known_error": "In our tests on over 100 crystals, our DFT code's and VASP's mean charges of an element differed by 0.01 e in the median, and by about 0.3 e at most, in perchlorates, where our DFT code's match a calculation with all the electrons."}, "notes": ["Sites are numbered by element in the order of the structure's list, and are given only where an element's atoms differ by 0.05 e or more.", "A Bader charge is not an oxidation state: in a salt it's usually smaller, and in an alloy it also counts how the atoms share the space.", "Our own script averages the atoms' charges, and gives any maximum of the density on a bond between two like atoms of a non-metal or metalloid to those atoms.", "The remaining notes are on the crystal's structure and ground state.", "The gap in r²SCAN+rVV10 is typically 20 to 30% too narrow, by our tests."], "values": {"mean_charges_e": {"Sr": 1.45, "Ge": 0.52, "P": -1.35}, "charges_of_unlike_sites_e": {"P1": -1.5, "P2": -1.22, "P3": -1.5, "P4": -1.17}, "mean_basin_volumes_Å3": {"Sr": 19.6, "Ge": 17.5, "P": 33.2}}, "structure": {"cell": {"a": 7.447, "b": 18.101, "c": 7.25, "beta": 112.02}, "sites": [["Sr", "4e", 0.2163, 0.1845, 0.0108], ["Sr", "4e", 0.2566, 0.0645, 0.5118], ["Sr", "4e", 0.261, 0.5581, 0.5051], ["Ge", "4e", 0.212, 0.6274, 0.0263], ["Ge", "4e", 0.3138, 0.7411, 0.9088], ["P", "4e", 0.0105, 0.5604, 0.7577], ["P", "4e", 0.048, 0.6853, 0.2187], ["P", "4e", 0.4904, 0.5685, 0.2374], ["P", "4e", 0.4959, 0.7006, 0.718]], "relaxed_in": "r²SCAN+rVV10", "starting_structure": "a measured one from the Crystallography Open Database"}, "ground_state": {"method": "r²SCAN+rVV10", "program": "our DFT code", "energy_above_hull_meV_per_atom": 0, "magnetic_order": "none"}, "run_times": {"this_property": ["Our DFT code, r²SCAN+rVV10 single point with Bader charges (36 atoms, 40 k-points): 36 s on 16 vCPUs (AMD EPYC)."]}}